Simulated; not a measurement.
{"material": "amorphous SiO₂/largely crystalline HfO₂ with an oxide layer of 75% Dy and 25% Ge", "family": "dipole layers between amorphous silica and largely crystalline hafnia", "design": {"dopant": "Ge", "codopant": "Dy", "share": 75}, "added_cations_1e14_per_cm2": {"Dy": 5.44, "Ge": 1.81}, "method": "Learned potentials made this structure. NEP89 quenched the two films, and PET-MAD relaxed them, and then, with every mass set to 25 u, melted the middle of the stack at 5000 K, held it at 3200 K for 4.5 ps, cooled it to 1400 K in 9 ps and then to 100 K, and relaxed it. r²SCAN in our DFT code at 500 eV (PAW, Γ point, dipole correction) then relaxed it for up to 12 steps, towards 0.12 eV/Å. Atoms tagged 0 stayed where the potentials put them, and those tagged 2 moved as one body. The undoped stacks' and crystalline oxides' values were calculated beforehand in our DFT code, with the same PAW files. A threshold shift is the vacuum step of a blank, which is the same stack with a layer of HfO₂, less this stack's. The learned potential is poor for open 4f shells, so it melted Y in place of Dy, and only the DFT relaxation tells the two apart. There Dy is trivalent, with its 4f electrons held in the core, so their levels are left out of the gap.", "check_against_measurements": "This method missed its check: for six elements, differences between mean shifts were 0.32 V off, where 0.25 was allowed and predicting no change gives 0.44. That supports a large change's direction, and not its size. The other quantities are unchecked. Measured with Dy alone, in other stacks: about −0.25 V from a 1 nm cap, of which an unknown share reached the interface (Van Elshocht et al., Journal of Vacuum Science and Technology B 27, 209, 2009). No measured shift was compared for Ge.", "limits": "There is no silicon channel, gate metal or fixed charge, and the layer was put at the interface by hand. The potentials have no explicit long-range electrostatics. PET-MAD's energies favour large dipoles more than r²SCAN's do, so it probably exaggerates differences between layers. The slab's free faces can set its gap. The melt's height is fixed by an assumed volume for each oxide, which the added thickness mostly repeats.", "note": "This is one small glass. Its step scatters from glass to glass by 0.6 to 1.2 V, depending on the layer, so only the mean of many is a prediction. A state's shares are as our DFT code divides it among the atoms, and another division would give other shares.", "caution": "Some of these results are doubtful; see the notes after them.", "zero_of_the_shifts": "The blank only adds HfO₂ to HfO₂, which should shift nothing, yet its vacuum step lies 0.26 ± 0.05 V from that of the stack with no layer, for an unknown cause. So the zero of these shifts is unsure by about that much, and those from the blank were mostly more negative than the measured ones.", "threshold_shift_of_all_cells_V": {"mean": -0.312, "standard_error": 0.073, "cells": 125, "mean_from_the_stack_with_no_layer": -0.043}, "r2SCAN": {"vacuum_step_hafnia_less_silica_eV": -1.599, "slab_gap_eV": 3.852, "highest_filled_state_shares": {"O": 0.93, "Si": 0.01, "Hf": 0.01, "Ge": 0.0, "Dy": 0.05}, "lowest_empty_state_shares": {"O": 0.54, "Si": 0.0, "Hf": 0.23, "Ge": 0.21, "Dy": 0.02}, "threshold_shift_V": -0.345, "largest_force_left_eV_per_angstrom": 0.098, "dopants": {"Dy": {"effective_coordination_number": 4.71, "oxygen_bond_angstrom": 2.242, "share_of_its_oxygens_on_Si": 0.73, "share_of_its_oxygens_on_Hf": 0.41}, "Ge": {"effective_coordination_number": 4.36, "oxygen_bond_angstrom": 1.796, "share_of_its_oxygens_on_Si": 0.0, "share_of_its_oxygens_on_Hf": 0.88}}, "Si_O_Si_bridges": 39, "oxygens_on_one_Si": 17, "O_O_bonds": 0}, "structure_from_the_learned_potentials": {"cell_angstrom": [10.5, 10.5, 29.0], "elements": "O O O O O Si Si O Si Si Si Si O O O O O O Si O O O Si O Si Si O Si Si O O O O O O Si O O O O Si O O O O Si Si Si O O O Si Si Si O O O O O O O Si O O O Si O O Si Si O O Hf Hf O Hf Hf O Hf O O O O O Hf O O O O Hf O O Hf Hf Hf Hf Hf O Hf O O Hf Hf O O O O O O O O Hf O O Hf O Hf O O O O O Hf O O Hf O O O O O Hf O O O O Hf O Hf O O O Hf O O Ge O O Ge Dy Dy O Dy O Dy O Dy O O Dy O O O O O", "tags": "111000101010110100111100010011000101110011101011010100111101110001110000212121122211121111122121111122212111222222222221211111122122211121121222111111111111111111111", "positions_angstrom": [[7.4, 0.512, 9.764], [1.332, 7.793, 9.835], [10.319, 5.807, 10.879], [3.056, 2.138, 5.147], [9.836, 2.84, 7.439], [6.588, 8.017, 8.396], [8.176, 4.905, 15.639], [6.633, 6.939, 7.192], [2.955, 8.263, 9.293], [5.746, 5.693, 6.704], [7.68, 3.878, 12.206], [9.728, 3.36, 5.885], [1.345, 10.156, 11.019], [5.453, 1.222, 11.576], [7.892, 8.933, 8.242], [2.965, 1.606, 10.693], [4.562, 0.267, 6.314], [6.863, 2.815, 7.379], [6.281, 6.464, 11.196], [0.768, 1.967, 12.146], [7.705, 2.708, 11.08], [6.595, 7.292, 9.831], [1.737, 2.535, 5.98], [1.404, 1.349, 7.056], [3.181, 6.99, 6.56], [0.999, 5.985, 9.891], [0.522, 5.616, 8.388], [4.098, 9.515, 7.18], [0.358, 8.871, 10.911], [3.281, 4.543, 18.184], [2.936, 9.624, 8.332], [5.341, 8.984, 8.07], [10.031, 4.957, 6.01], [9.562, 9.436, 10.129], [1.696, 6.51, 6.158], [1.395, 1.263, 10.819], [4.936, 5.594, 10.967], [0.019, 8.153, 12.246], [3.284, 7.019, 8.194], [5.412, 4.876, 8.065], [3.988, 2.007, 11.907], [0.548, 1.724, 9.538], [7.497, 5.396, 11.572], [1.871, 3.975, 6.749], [10.235, 1.844, 17.852], [6.883, 3.196, 5.785], [0.186, 3.109, 13.193], [7.419, 10.118, 15.547], [3.531, 8.483, 6.058], [2.162, 0.482, 16.516], [0.426, 2.668, 5.024], [3.504, 5.165, 11.585], [5.512, 3.273, 8.18], [0.095, 1.511, 8.012], [2.396, 5.292, 10.371], [6.086, 7.492, 12.427], [3.638, 5.939, 15.675], [1.024, 4.444, 13.352], [6.562, 4.777, 5.655], [3.788, 3.61, 12.067], [3.782, 8.457, 10.624], [8.579, 10.113, 9.05], [9.449, 0.382, 7.914], [4.343, 6.039, 5.979], [8.344, 2.953, 5.177], [6.598, 1.716, 10.496], [5.595, 2.652, 9.627], [3.069, 6.2, 12.762], [0.892, 5.282, 6.85], [4.426, 1.811, 5.938], [4.299, 2.592, 7.361], [5.72, 2.302, 5.089], [7.371, 1.789, 23.545], [0.241, 2.738, 19.864], [2.118, 0.646, 23.965], [0.427, 8.186, 19.837], [3.871, 1.796, 23.545], [5.532, 9.614, 20.319], [9.004, 0.211, 18.535], [2.115, 5.899, 23.973], [0.368, 3.049, 21.966], [9.118, 8.339, 23.914], [7.75, 4.214, 18.318], [0.388, 9.603, 18.338], [3.738, 3.059, 19.767], [5.623, 0.646, 23.968], [8.266, 7.136, 17.914], [4.443, 3.056, 15.923], [1.961, 1.728, 19.679], [7.46, 3.003, 19.794], [9.19, 4.186, 20.372], [0.366, 5.575, 22.158], [3.866, 7.049, 23.543], [2.288, 0.126, 18.4], [9.119, 9.707, 22.436], [2.638, 7.255, 14.392], [7.496, 7.946, 19.78], [5.564, 3.742, 20.226], [10.434, 3.206, 16.409], [5.71, 7.027, 19.699], [9.116, 5.897, 23.976], [0.368, 1.792, 23.546], [5.62, 9.71, 22.44], [8.503, 3.305, 15.501], [5.618, 5.902, 23.972], [2.457, 6.845, 19.814], [0.683, 7.224, 14.897], [4.211, 1.457, 18.706], [7.371, 0.324, 22.148], [5.618, 3.088, 23.92], [9.119, 3.084, 23.928], [2.118, 9.713, 22.436], [2.115, 8.34, 23.909], [0.367, 8.301, 21.956], [7.369, 7.046, 23.545], [0.367, 0.328, 22.15], [9.118, 4.456, 22.453], [7.378, 3.047, 21.967], [5.614, 8.342, 23.915], [2.127, 9.4, 20.287], [3.869, 8.301, 21.956], [2.046, 4.262, 20.339], [9.211, 5.513, 18.673], [9.202, 9.424, 20.242], [0.464, 4.217, 18.427], [5.647, 0.043, 18.352], [3.644, 1.14, 13.23], [7.373, 8.296, 21.958], [3.867, 5.574, 22.16], [7.36, 9.442, 18.487], [3.872, 0.327, 22.152], [5.618, 4.462, 22.45], [2.12, 3.087, 23.92], [6.082, 0.096, 16.409], [9.123, 1.606, 20.106], [2.407, 9.158, 13.606], [0.366, 7.048, 23.542], [1.742, 3.825, 16.096], [4.083, 8.104, 19.899], [9.117, 0.641, 23.966], [0.569, 6.681, 18.327], [7.37, 5.573, 22.159], [2.115, 4.46, 22.449], [3.87, 3.049, 21.963], [9.528, 5.214, 16.562], [1.835, 5.444, 18.902], [6.56, 3.638, 13.305], [3.885, 9.302, 18.251], [3.388, 4.328, 16.295], [9.408, 7.796, 16.13], [4.391, 9.275, 12.582], [4.49, 8.166, 14.466], [1.911, 0.588, 14.449], [6.603, 5.031, 15.866], [6.385, 2.511, 15.124], [8.836, 10.168, 16.45], [10.159, 6.135, 13.002], [0.221, 2.188, 14.567], [9.215, 3.762, 12.786], [6.13, 6.829, 14.599], [7.331, 0.654, 14.334], [8.451, 6.093, 14.509], [7.445, 8.507, 15.203], [7.12, 1.456, 18.582], [9.223, 6.876, 20.224]]}, "structure_after_r2SCAN": {"cell_angstrom": [10.5, 10.5, 29.0], "elements": "O O O O O Si Si O Si Si Si Si O O O O O O Si O O O Si O Si Si O Si Si O O O O O O Si O O O O Si O O O O Si Si Si O O O Si Si Si O O O O O O O Si O O O Si O O Si Si O O Hf Hf O Hf Hf O Hf O O O O O Hf O O O O Hf O O Hf Hf Hf Hf Hf O Hf O O Hf Hf O O O O O O O O Hf O O Hf O Hf O O O O O Hf O O Hf O O O O O Hf O O O O Hf O Hf O O O Hf O O Ge O O Ge Dy Dy O Dy O Dy O Dy O O Dy O O O O O", "tags": "111000101010110100111100010011000101110011101011010100111101110001110000212121122211121111122121111122212111222222222221211111122122211121121222111111111111111111111", "positions_angstrom": [[7.407, 0.509, 9.767], [1.338, 7.785, 9.826], [10.331, 5.81, 10.876], [3.056, 2.138, 5.147], [9.836, 2.84, 7.439], [6.588, 8.017, 8.396], [8.271, 4.902, 15.637], [6.633, 6.939, 7.192], [2.958, 8.258, 9.286], [5.746, 5.693, 6.704], [7.715, 3.881, 12.186], [9.728, 3.36, 5.885], [1.366, 10.146, 10.972], [5.469, 1.219, 11.574], [7.892, 8.933, 8.242], [2.986, 1.603, 10.674], [4.562, 0.267, 6.314], [6.863, 2.815, 7.379], [6.279, 6.446, 11.18], [0.784, 1.949, 12.118], [7.72, 2.705, 11.069], [6.6, 7.292, 9.83], [1.737, 2.535, 5.98], [1.404, 1.349, 7.056], [3.181, 6.99, 6.56], [1.006, 5.98, 9.882], [0.522, 5.616, 8.388], [4.098, 9.515, 7.18], [0.369, 8.866, 10.894], [3.447, 4.485, 18.101], [2.936, 9.624, 8.332], [5.341, 8.984, 8.07], [10.031, 4.957, 6.01], [9.566, 9.426, 10.123], [1.696, 6.51, 6.158], [1.417, 1.253, 10.794], [4.943, 5.571, 10.932], [0.038, 8.158, 12.237], [3.284, 7.019, 8.194], [5.412, 4.876, 8.065], [4.0, 1.995, 11.898], [0.557, 1.736, 9.532], [7.506, 5.389, 11.551], [1.871, 3.975, 6.749], [10.364, 1.817, 17.767], [6.883, 3.196, 5.785], [0.215, 3.09, 13.164], [7.566, 10.092, 15.464], [3.531, 8.483, 6.058], [2.316, 0.413, 16.467], [0.426, 2.668, 5.024], [3.514, 5.147, 11.561], [5.512, 3.273, 8.18], [0.095, 1.511, 8.012], [2.398, 5.272, 10.356], [6.075, 7.457, 12.421], [3.78, 5.866, 15.587], [1.058, 4.42, 13.328], [6.562, 4.777, 5.655], [3.8, 3.597, 12.064], [3.79, 8.43, 10.613], [8.581, 10.111, 9.049], [9.449, 0.382, 7.914], [4.343, 6.039, 5.979], [8.344, 2.953, 5.177], [6.608, 1.716, 10.494], [5.606, 2.653, 9.628], [3.086, 6.191, 12.73], [0.892, 5.282, 6.85], [4.426, 1.811, 5.938], [4.299, 2.592, 7.361], [5.72, 2.302, 5.089], [7.571, 1.69, 23.478], [0.418, 2.674, 19.791], [2.318, 0.546, 23.898], [0.602, 8.13, 19.773], [4.07, 1.696, 23.478], [5.743, 9.512, 20.248], [9.187, 0.152, 18.464], [2.315, 5.8, 23.906], [0.568, 2.95, 21.899], [9.318, 8.24, 23.847], [7.957, 4.138, 18.25], [0.569, 9.559, 18.293], [3.928, 2.992, 19.688], [5.823, 0.546, 23.901], [8.407, 7.075, 17.892], [4.588, 2.971, 15.91], [2.137, 1.675, 19.587], [7.644, 2.931, 19.724], [9.384, 4.112, 20.306], [0.565, 5.475, 22.091], [4.066, 6.95, 23.476], [2.493, 0.058, 18.344], [9.318, 9.607, 22.369], [2.721, 7.22, 14.382], [7.656, 7.898, 19.721], [5.753, 3.66, 20.161], [10.557, 3.207, 16.355], [5.893, 6.941, 19.645], [9.316, 5.798, 23.908], [0.567, 1.693, 23.479], [5.819, 9.611, 22.373], [8.606, 3.311, 15.471], [5.818, 5.802, 23.905], [2.66, 6.765, 19.756], [0.767, 7.186, 14.866], [4.397, 1.376, 18.668], [7.57, 0.225, 22.08], [5.817, 2.988, 23.853], [9.319, 2.984, 23.861], [2.317, 9.614, 22.369], [2.315, 8.241, 23.842], [0.567, 8.201, 21.889], [7.568, 6.947, 23.478], [0.567, 0.228, 22.083], [9.318, 4.357, 22.386], [7.577, 2.948, 21.9], [5.814, 8.242, 23.848], [2.326, 9.321, 20.217], [4.069, 8.202, 21.889], [2.233, 4.188, 20.269], [9.389, 5.467, 18.641], [9.381, 9.355, 20.177], [0.641, 4.169, 18.361], [5.831, -0.031, 18.282], [3.646, 1.104, 13.203], [7.573, 8.197, 21.891], [4.067, 5.474, 22.092], [7.547, 9.388, 18.413], [4.071, 0.228, 22.085], [5.818, 4.362, 22.383], [2.32, 2.987, 23.853], [6.246, 0.072, 16.346], [9.315, 1.528, 20.043], [2.452, 9.114, 13.559], [0.566, 6.949, 23.475], [1.886, 3.76, 16.01], [4.272, 8.019, 19.83], [9.317, 0.541, 23.899], [0.75, 6.621, 18.288], [7.57, 5.474, 22.092], [2.315, 4.36, 22.382], [4.07, 2.95, 21.896], [9.659, 5.22, 16.516], [2.014, 5.375, 18.845], [6.609, 3.643, 13.302], [4.08, 9.226, 18.181], [3.534, 4.259, 16.224], [9.474, 7.748, 16.069], [4.403, 9.254, 12.563], [4.54, 8.169, 14.479], [1.934, 0.531, 14.416], [6.703, 5.032, 15.878], [6.528, 2.488, 15.099], [8.986, 10.091, 16.362], [10.223, 6.13, 12.998], [0.274, 2.167, 14.534], [9.25, 3.758, 12.762], [6.18, 6.813, 14.586], [7.491, 0.653, 14.277], [8.532, 6.093, 14.505], [7.526, 8.483, 15.127], [7.292, 1.391, 18.526], [9.391, 6.816, 20.185]]}, "notes_on_the_results": {"known_limit": "Where our DFT code holds a lanthanide's 4f shell in the core, it uses pslibrary's PAW files with an added f projector. That projector was set by agreement with VASP, so a repeat in VASP isn't wholly independent. "}, "run_times": ["melt and quench of 2 cells with the learned potential PET-MAD, 64 runs (165 atoms): 2,456 to 5,057 s each on 4 vCPUs (AMD EPYC, Intel Xeon).", "r²SCAN relaxation in our DFT code, 128 runs (165 atoms): 150 to 1,393 s each on 16 vCPUs (AMD EPYC, Intel Xeon).", "HSE06 single point in our DFT code, 3 runs (165 atoms): 461 to 1,679 s each on 16 vCPUs (AMD EPYC, Intel Xeon)."]}